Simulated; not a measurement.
{"formula": "CsPrS2", "space_group": "R-3m", "property": "point defect", "of": {"defect": "Ba on Cs's site"}, "method": {"name": "HSE06 supercell at one k-point, with the atoms held where r²SCAN+rVV10 left them after a search in PBEsol, and corrected for its size", "program": "VASP 6.6.1, with our DFT code for the band gap and the permittivities, and pydefect 0.10.1 for the correction"}, "notes": ["Charges from +1 to −1 were calculated, in a supercell of 48 atoms whose images lie 12.0 Å apart. There, at one mean-value k-point, away from Γ, VASP relaxed ten defect structures with PBEsol, and then, with r²SCAN+rVV10, the best at each charge that the defect held. A relaxation stops, often at its first step in the second functional, once it is predicted to gain under 4 meV more in the first or 8 meV in the second, and that gain is counted. One that runs out of steps may have up to 50 meV left. The size correction (after Kumagai and Oba) uses a static permittivity of 8.7 to 14.5 by axis.", "Only the nearest neighbours are listed, so longer bonds may be left out.", "The remaining notes are on the crystal's structure and ground state.", "Pr is calculated as trivalent, with its 4f electrons held in the core, so their moment and levels are left out. Its PAW file is pslibrary's, regenerated with an added f projector that was set by agreement with VASP.", "The gap in r²SCAN+rVV10 is usually too narrow, but the 4f levels that are left out, above all Pr's and Tb's, can really lie inside a wide gap, and make the real one narrower still."], "caution": "Some of these results are doubtful; see the notes after them.", "structure": {"cell": {"a": 4.242, "c": 24.194}, "sites": [["Cs", "3a", 0, 0, 0], ["Pr", "3b", 0, 0, 0.5], ["S", "6c", 0, 0, 0.23]], "relaxed_in": "r²SCAN+rVV10", "starting_structure": "a calculated one from the Materials Project"}, "values": {"host_band_gap_eV": 3.01, "stable_charges": [1, 0], "further_charges_may_be_stable": true, "transition_levels": [{"charges": "+1/0", "above_valence_band_eV": 2.96, "below_conduction_band_eV": 0.04, "kind": "shallow donor"}]}, "ground_state": {"method": "r²SCAN+rVV10", "program": "our DFT code", "energy_above_hull_meV_per_atom": 0, "magnetic_order_without_4f_moments": "none"}, "notes_on_the_results": {"notes": ["VASP then ran HSE06 on two of the defect's structures and on the perfect cell, with the atoms held. Those are the states that were stable in r²SCAN or might become so, and the hybrid hasn't tested any other charge. The valence-band top is the perfect cell's highest level, moved by r²SCAN's step from its k-point to the true top, and the gap of 3.0 eV is HSE06's by our DFT code. The 4f electrons of Pr are held in the core, so any band edge, level or trapping that they would bring is left out.", "As the Fermi level rises through the gap, the defect's charge goes from +1 to 0. (+1/0) is shallow: no deeper state of its electron was found, and a hydrogen-like model with a calculated band mass of 0.5 free-electron masses binds it by roughly 0.045 eV. No negative state was found to be stable in the gap.", "Counting from the valence-band top, the study from r²SCAN+rVV10's energies, in the same gap, has (+1/0) shallow, about 0.045 eV from the conduction-band bottom by a hydrogen-like model.", "At a charge of +1, it has 6 S at 3.32 Å and 6 Cs at 4.33 to 4.37 Å, where Cs had 6 S at 3.50 Å and 6 Cs at 4.24 Å.", "In HSE06 some of the charge is in a band at a charge of 0, so that state is left out.", "At a charge of −1 the extra electrons spread widely from each of the search's usual starting structures that settled in PBEsol, whose conduction band lies too low. So four distorted starting structures were relaxed again at a k-point where that band lies 0.29 eV higher. None gave a settled structure with those electrons localised in the gap. A DX centre isn't ruled out.", "These further numbers aren't settled. A state at a charge of 0 isn't counted, since some of the charge is in a band. If it is counted, then by HSE06's own states, at +1 and 0, (+1/0) lies 0.02 eV inside the conduction band. The energy of so spread an electron depends on the cell. At its one k-point, the perfect crystal's lowest empty level lies 0.22 eV above the conduction-band bottom, and the electron gains up to 0.09 eV by exchange with itself.", "A shallow level's depth isn't the hybrid's own, since the model takes its mass and permittivity from the study in r²SCAN. HSE06 often makes so wide a gap too narrow, by a few tenths of an eV or, in the widest, by over 2 eV, so levels may lie further from one edge or both than is given, and one just inside the true gap may be missed.", "Another form of this crystal is 3 meV per atom lower, so this one may be unstable to a distortion that this supercell can't hold."], "on_the_method": {"known_error": "Twenty donors' levels were 0.13 eV from measured ones on average, but the eight deeper than 0.1 eV were 0.3 off and the worst 1.2."}}, "run_times": {"this_property": ["Our DFT code, r²SCAN single point, 2 runs (4 atoms): 6 s (81 k-points) and 9 s (392 k-points) on 4 vCPUs (Intel Xeon).", "Our DFT code, r²SCAN single point with band energies, 3 runs (4 atoms): from 6 s (81 k-points, bands at 50 k-points) to 6 s (196 k-points, bands at 4 k-points) on 4 vCPUs (Intel Xeon), summing to 18 s.", "Our DFT code, HSE06 single point with band energies (4 atoms, 81 k-points, bands at 1 k-point): 16 s on 16 vCPUs (Intel Xeon).", "Our DFT code, r²SCAN DFPT Γ-point phonons, permittivity and Born charges with their ground state (4 atoms, 196 k-points, 256-point k-mesh for the field's response in a reduced basis, 672-point k-mesh for the sum of the electric susceptibility): 1.8 min on 16 vCPUs (Intel Xeon).", "pydefect, finite-size charge corrections, 10 runs: 2 to 3 s each on 4 vCPUs, summing to 22 s.", "Its runs, timed or not, include those on the perfect crystal, and the semilocal search for the defect's structures."]}}